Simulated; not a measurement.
{"formula": "CuMg2O3", "space_group": "C2/m", "property": "effective masses", "method": {"name": "r²SCAN without spin–orbit coupling or phonons, as the bare bands' conductivity masses, averaged over each edge's carriers at 300 K", "program": "The DFT code and BoltzTraP2 26.3.1", "known_error": "We have no test on magnets or on bands as narrow as its holes', whose masses depend strongly on the functional, and whose real carriers often hop as small polarons."}, "notes": ["A carrier's mass is the harmonic mean over directions.", "The distance to the next band is the least at one k-point, among the states within 0.1 eV of the edge.", "The masses are averaged over magnetic domains.", "The moments are held in their order, which a real crystal may have lost at 300 K. Another order, even of nearly the same energy, can halve or double a heavy mass.", "The magnetic cell is 4 times as large as the crystal's primitive cell. That folds the bands, so the next band can be the same one, brought from another wavevector.", "The remaining notes are on the crystal's structure and ground state.", "r²SCAN can choose the wrong magnetic order, or give one to a crystal that really has none."], "caution": "Some of these results are doubtful; see the notes after them.", "structure": {"cell": {"a": 9.27, "b": 4.115, "c": 3.043, "beta": 102.52}, "sites": [["Cu", "2a", 0, 0, 0], ["Mg", "4i", 0.3323, 0, 0.3323], ["O", "2b", 0, 0.5, 0], ["O", "4i", 0.1732, 0, 0.7184]], "relaxed_in": "r²SCAN", "starting_structure": "a calculated one from the Open Quantum Materials Database"}, "values": {"electron_mass_mₑ": 2.1, "electron_masses_by_direction_mₑ": {"along b": 1.0, "at 24° from a": 2.3, "at 24° from the normal to the ab plane": 35}, "electron_density_of_states_mass_mₑ": 5.4, "effective_density_of_conduction_states_at_300_K_per_cm3": 3.1e+20, "distance_to_the_next_conduction_band_of_its_spin_eV": 0.01, "hole_mass_mₑ": 4.3, "hole_masses_by_direction_mₑ": {"along b": 3.5, "at 24° from the normal to the ab plane": 3.6, "at 24° from a": 6.9}, "hole_density_of_states_mass_mₑ": 7.5, "effective_density_of_valence_states_at_300_K_per_cm3": 5.1e+20, "distance_to_the_next_valence_band_of_its_spin_eV": 0.01}, "ground_state": {"method": "r²SCAN", "program": "dft", "energy_above_hull_meV_per_atom": 60, "magnetic_order": "antiferromagnetic"}, "notes_on_the_results": {"notes": ["The gap of these bands, 1.03 eV, is well under HSE06's, 3.45, but HSE06 can overstate the gaps of such compounds, so either may be the nearer.", "The remaining notes are on the crystal's structure and ground state.", "The crystal's relaxation began in space group Immm with 6 atoms in the primitive cell, and didn't keep that symmetry.", "Against the structure on which the magnetic orders were first compared, the lowest one's relaxation strains the crystal by up to 7.3% and shifts atoms by up to 0.14 Å.", "Without a U, the gap in r²SCAN of a compound with moments on an open d shell can be several times too narrow."]}, "run_times": {"this_property": ["r²SCAN single point with band energies, 6 runs (24 atoms, 175 k-points, spin-polarised): from 22 s (bands at 2 k-points) to 57 s (bands at 320 k-points) on 16 vCPUs, summing to 3.8 min.", "BoltzTraP2, band interpolation and Boltzmann transport (24 atoms, 12 bands, 650 irreducible k-points): 15 s on 4 vCPUs (AMD EPYC).", "Together these used 62 vCPU-minutes."]}}